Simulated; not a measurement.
{"formula": "Y8C3N", "space_group": "R-3m", "property": "one free layer's structure and bands, and the energy to peel it off the crystal", "method": {"name": "r²SCAN+rVV10", "program": "dft", "known_error": "Layers with moments or a Hubbard U are all but untested against measurement, and in our tests of r²SCAN+rVV10 on others its exfoliation energies lay within the wide scatter of measurements for three crystals and 35% under the one measurement for a fourth, and of gapless layers only graphene has been compared, whose work function it put 0.3 eV too low."}, "notes": ["The layer's values leave out spin–orbit coupling.", "The free layer keeps the order of spins that it has within the crystal, and no other was tried.", "r²SCAN can give a metal moments that the real one lacks, so the layer's may be false, and so may the bands that it has with them.", "The layer was relaxed with about 14 Å of vacuum between its images, keeping its symmetry, and wasn't tested for distortions or unstable vibrations. Its cell is converged to about 0.3% by its stress, with any steps made between relaxations in fixed cells.", "The space group and the ground state are the bulk crystal's, as are the sizes of the errors in the later notes, though their warnings about the method hold for the layer too."], "caution": "Some of these results are doubtful; see the notes after them.", "structure": {"free_layer": {"layer_group_in_its_standard_setting": "p-3m1", "cell": {"a": 7.087, "b": 7.087, "gamma": 120.0}, "columns": ["element", "x", "y", "height_Å"], "atoms": [["Y", 0.3333, 0.6667, -1.372], ["Y", 0.3308, 0.1654, -1.335], ["Y", 0.8346, 0.1654, -1.335], ["Y", 0.8346, 0.6692, -1.335], ["Y", 0.1654, 0.3308, 1.335], ["Y", 0.1654, 0.8346, 1.335], ["Y", 0.6692, 0.8346, 1.335], ["Y", 0.6667, 0.3333, 1.372], ["C", 0.0, 0.5, 0.0], ["C", 0.5, 0.0, 0.0], ["C", 0.5, 0.5, 0.0], ["N", 0.0, 0.0, 0.0]], "relaxed_in": "r²SCAN+rVV10"}, "bulk_crystal": {"cell": {"a": 7.146, "c": 18.181}, "sites": [["Y", "6c", 0, 0, 0.2415], ["Y", "18h", 0.166, 0.834, 0.5735], ["C", "9d", 0.5, 0, 0.5], ["N", "3b", 0, 0, 0.5]], "relaxed_in": "r²SCAN+rVV10", "starting_structure": "a calculated one from the Alexandria database"}}, "values": {"exfoliation_energy_meV_per_Å2": 119.6, "exfoliation_energy_meV_per_atom": 441, "layer_band_gap_eV": 0.0, "layer_states_at_fermi_level_per_eV_per_atom": 0.69, "layer_work_function_eV": 3.82, "layer_magnetic_order": "ferromagnetic", "layer_net_moment_μB_per_formula_unit": 2.36, "layer_thickness_between_outermost_nuclei_Å": 2.74, "layer_strain_when_freed_percent": -0.8, "layer_spacing_in_the_crystal_Å": 6.06, "shortest_contact_between_layers_Å": 3.94}, "ground_state": {"method": "r²SCAN+rVV10", "program": "dft", "energy_above_hull_meV_per_atom": 12, "magnetic_order": "ferromagnetic"}, "notes_on_the_results": {"notes": ["The shortest contact between the crystal's layers is Y–Y, which may be partly a chemical bond, unlike those in the van der Waals crystals of our tests.", "The remaining notes are on the crystal's structure and ground state.", "DFT often gives a metal weak moments that the real one lacks, so this one's may not be real."]}, "run_times": {"this_property": ["r²SCAN+rVV10 single point, 11 runs (12 atoms, spin-polarised): from 8 s (64 k-points, cell with vacuum) to 2.0 min (704 k-points) on 16 vCPUs (AMD EPYC), summing to 10 min.", "r²SCAN+rVV10 relaxation in a fixed cell, 3 runs (12 atoms, 64 k-points, spin-polarised, cell with vacuum, 4 steps): 16 to 20 s each on 16 vCPUs (AMD EPYC), summing to 53 s.", "r²SCAN+rVV10 single point with band energies, 2 runs (12 atoms, 64 k-points, bands at 57 k-points, spin-polarised, cell with vacuum): 27 to 30 s each on 16 vCPUs (AMD EPYC).", "Together these used 3.1 vCPU-hours."]}}